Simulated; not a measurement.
{"formula": "Pb2HgO2(SO4)", "space_group": "C2", "property": "refractive index and optical absorption", "method": {"name": "r²SCAN by independent particles, moved to HSE06's gap, without excitons, local fields, phonons or spin–orbit coupling", "program": "dft", "known_error": "In our tests on 54 crystals with direct gaps over 1.2 eV, it missed the refractive index measured below the gap by 3% on average, while Abbe numbers were about a quarter too high, and absorption near the edge was often only half the measured."}, "notes": ["If p, d or f levels of Pb and Hg form a band edge, spin–orbit coupling mixes them, which can shrink the spread between polarisations.", "The onsets share the error of HSE06's gap. In our tests on 150 semiconductors to which it gave 1 to 4 eV, HSE06 missed the measured gap by 0.3 eV on average, and was up to about 1 eV too narrow in ionic ones.", "The remaining notes are on the crystal's structure and ground state.", "The gap in r²SCAN is typically 20 to 30% too narrow, by our tests.", "With spin–orbit coupling a gap in r²SCAN is usually too narrow, so it needn't be nearer the real one than the gap without."], "caution": "Some of these results are doubtful; see the notes after them.", "structure": {"cell": {"a": 12.038, "b": 4.389, "c": 6.669, "beta": 107.47}, "sites": [["Pb", "4c", 0.2389, 0, 0.7659], ["Hg", "2a", 0, 0.9506, 0], ["S", "2b", 0, 0.5065, 0.5], ["O", "4c", 0.0617, 0.3152, 0.6845], ["O", "4c", 0.0857, 0.6968, 0.4384], ["O", "4c", 0.1737, 0.9495, 0.0533]], "relaxed_in": "r²SCAN", "starting_structure": "a calculated one from the Alexandria database"}, "values": {"refractive_index_at_long_wavelengths": 2.0, "electronic_permittivity": 3.99, "refractive_index_at_589_nm": 2.06, "refractive_index_at_589_nm_by_polarisation": {"perpendicular to the ab plane": 2.02, "along b": 2.04, "along a": 2.11}, "birefringence_at_long_wavelengths": 0.088, "birefringence_at_589_nm": 0.087, "abbe_number": 23, "onset_of_direct_absorption_at_1_per_μm_eV": 4.04, "onset_above_band_gap_eV": 0.16, "onset_of_direct_absorption_at_10_per_μm_eV": 4.18, "direct_absorption_at_589_nm_per_μm": 0, "efficiency_of_an_ideal_solar_cell_0.5_μm_thick_by_direct_absorption_percent": 0.0}, "ground_state": {"method": "r²SCAN", "program": "dft", "energy_above_hull_meV_per_atom": 33, "magnetic_order": "none"}, "notes_on_the_results": {"notes": ["Every transition is moved up by 0.83 eV, which makes the least direct gap 4.03 eV, as in HSE06. The band gap in HSE06 is 3.88 eV, and without phonons nothing is absorbed between the two.", "The transition across r²SCAN's least direct gap, at Γ, is allowed: its Kane energy 2|p|²/m is 1.08 eV, as a mean over polarisations.", "Some polarisation reaches 1 per μm at 4.03 eV, and at 4.19 eV all of them do, a spread of 0.16 eV. The first polarisation lies nearly perpendicular to the ab plane and the last nearly perpendicular to the bc plane, 86° apart.", "Up to 11 eV, the mean ε₂, smoothed by 0.1 eV, has peaks of 1.7 at 4.3 eV, 6.3 at 6.7 eV and 4.0 at 8.5 eV.", "Spin–orbit coupling, which is left out, narrows the least direct gap by 0.15 eV, and may move the onsets by as much.", "The remaining notes are on the crystal's structure and ground state.", "The crystal lies 33 meV per atom above another structure of this formula, one from OQMD in space group P-1."]}, "run_times": {"this_property": ["HSE06 single point with band energies (10 atoms, 36 k-points, bands at 4 k-points): 23 s on 16 vCPUs (Intel Xeon).", "r²SCAN single point with independent-particle optics (10 atoms, 135 k-points, 80 bands, k·p interpolation between the k-points): 89 s on 4 vCPUs (Intel Xeon).", "r²SCAN single point with independent-particle optics (10 atoms, 135 k-points, 1 k-point for the optics, 18 empty bands): 39 s on 4 vCPUs (Intel Xeon).", "Together these used 15 vCPU-minutes."]}}